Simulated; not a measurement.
{"formula": "Ag2Al2Se3S", "space_group": "C2", "property": "dielectric response", "method": {"name": "r²SCAN perturbation theory, at 0 K", "program": "dft"}, "notes": ["The indices and the reflectance, at normal incidence, hold well below the gap and above the vibrations, and the polarisability is by Clausius and Mossotti's relation. A single permittivity is a mean over directions, and the single index and the reflectance follow from the mean electronic permittivity. The principal indices are listed lowest first, and the birefringence is their spread.", "Tensors have x along a and y in the plane of a and b, and a Born tensor is that of the atom at its site's listed position, with a row for each direction of the field. An element's sites are numbered in the structure's order.", "The listed frequencies are harmonic, at Γ and transverse, with each degenerate set given once. Stability away from Γ wasn't calculated.", "The static permittivity is for a cell that keeps its shape, so it leaves out any part from a piezoelectric strain.", "The remaining notes are on the crystal's structure and ground state.", "r²SCAN puts Cu's and Ag's filled d levels too high, so such a compound's gap is typically 0.6 to 1.1 eV too narrow, and can close."], "caution": "Some of these results are doubtful; see the notes after them.", "values": {"static_permittivity": 8.33, "electronic_permittivity": 5.89, "ionic_permittivity": 2.44, "refractive_index": 2.43, "principal_refractive_indices": [2.379, 2.445, 2.459], "birefringence": 0.08, "reflectance_below_the_gap": 0.174, "electronic_polarisability_Å3_per_formula_unit": 28.0, "static_permittivity_tensor": [[8.04, 0, -0.05], [0, 8.5, 0], [-0.05, 0, 8.46]], "electronic_permittivity_tensor": [[5.68, 0, -0.08], [0, 6.05, 0], [-0.08, 0, 5.96]], "born_charges_e": [{"site": "Ag", "mean": 1.11, "tensor": [[1.01, 0.03, -0.11], [-0.01, 1.18, 0.08], [-0.12, -0.03, 1.14]]}, {"site": "Al", "mean": 2.6, "tensor": [[2.61, -0.02, 0.02], [-0.03, 2.59, 0.1], [0.06, -0.12, 2.59]]}, {"site": "Se1", "mean": -1.8, "tensor": [[-1.22, 0, -0.14], [0, -1.7, 0], [-0.29, 0, -2.48]]}, {"site": "Se2", "mean": -1.8, "tensor": [[-1.69, -0.49, -0.08], [-0.58, -1.99, -0.28], [-0.06, -0.29, -1.71]]}, {"site": "S", "mean": -2.02, "tensor": [[-2.65, 0, 0.48], [0, -1.86, 0], [0.53, 0, -1.56]]}], "infrared_active_frequencies_cm-1": [26, 35, 54, 64, 96, 96, 149, 151, 151, 155, 159, 171, 217, 236, 248, 337, 344, 359, 364, 401, 420], "permittivity_that_each_adds": [0.07, 0.03, 0.02, 0.04, 0.24, 0.11, 0.13, 0.11, 0.05, 0.02, 0.09, 0.01, 0.12, 0.0, 0.04, 0.4, 0.23, 0.08, 0.15, 0.15, 0.32], "other_optical_frequencies_cm-1": [], "highest_polar_longitudinal_frequency_cm-1": 457}, "structure": {"cell": {"a": 12.223, "b": 5.982, "c": 5.883, "beta": 118.28}, "sites": [["Ag", "4c", 0.1158, 0, 0.8415], ["Al", "4c", 0.1233, 0.489, 0.3775], ["Se", "2a", 0, 0.7069, 0], ["Se", "4c", 0.2539, 0.7348, 0.7204], ["S", "2b", 0, 0.296, 0.5]], "relaxed_in": "r²SCAN", "starting_structure": "a calculated one from the Open Quantum Materials Database"}, "ground_state": {"method": "r²SCAN", "program": "dft", "energy_above_hull_meV_per_atom": 3, "magnetic_order": "none"}, "notes_on_the_results": {"notes": ["The k-mesh may be coarse for the vibrations. It wasn't refined further, since a small error in their forces would change the static permittivity by under 4%.", "Of the 2.44 that the ions add to the mean permittivity, 0.40 comes from the vibration at 337 cm⁻¹ (kinetic energy 72% Al and 28% Se), 0.32 from that at 420 cm⁻¹ (55% S and 45% Al) and 0.24 from that at 96 cm⁻¹ (54% Ag, 22% Se and 14% Al). The polar vibrations' mean frequency, weighted by what each adds and taken over inverse squares, is 163 cm⁻¹. That leaves out those under 54 cm⁻¹, which together add only 0.09.", "The lowest optical vibration's kinetic energy is 73% Ag and 22% Se, and the highest one's 55% S and 45% Al."], "on_the_method": {"known_error": "In our tests against measurements, in r²SCAN, electronic permittivities over 5, in transition metals' compounds, were typically 16% too high (12 crystals), and static ones under 20 in those compounds were 13% off (10, mostly measured at room temperature)."}}, "run_times": {"this_property": ["r²SCAN DFPT Γ-point phonons, permittivity and Born charges with their ground state (8 atoms, 75 k-points, 75-point k-mesh for the density and further k-points of its own for the field's response): 47 s on 16 vCPUs (AMD EPYC)."]}}